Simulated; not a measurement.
{"formula": "C10H12Br4CuN2", "space_group": "C2/c", "property": "effective masses", "method": {"name": "r²SCAN+rVV10 without spin–orbit coupling or phonons, as the bare bands' conductivity masses, averaged over each edge's carriers at 300 K", "program": "The DFT code and BoltzTraP2 26.3.1"}, "notes": ["A carrier's mass is the harmonic mean over directions.", "The distance to the next band is the least at one k-point, among the states within 0.1 eV of the edge.", "A density-of-states mass is that of one band with both spins which would hold as many carriers.", "The moments are held in their order, which a real crystal may have lost at 300 K. Another order, even of nearly the same energy, can halve or double a heavy mass.", "Values are capped at 50 mₑ. A heavier mass is only rough, and the interpolation's noise can make it far too light.", "Coordinates of k are in the reciprocal axes of the conventional cell.", "The remaining notes are on the crystal's structure and ground state.", "r²SCAN binds monovalent Cu in halides too weakly against divalent Cu and the metal, by 0.3 to 0.5 eV for each Cu atom in our tests against measurement. So it makes the real CuCl, CuBr and CuI unstable, and halides with less Cu too stable.", "Without a U, the gap in r²SCAN+rVV10 of a compound with moments on an open d shell can be several times too narrow.", "r²SCAN+rVV10 can choose the wrong magnetic order, or give one to a crystal that really has none."], "caution": "Some of these results are doubtful; see the notes after them.", "values": {"electron_mass_mₑ": 33, "electron_masses_by_direction_mₑ": {"at 2° from the normal to the bc plane": 20, "along b": 29, "at 2° from c": "over 50"}, "electron_density_of_states_mass_mₑ": 11, "effective_density_of_conduction_states_at_300_K_per_cm3": 8.5e+20, "conduction_bottom_at": "near k = (0.35, 0, −0.57)", "distance_to_the_next_conduction_band_of_its_spin_eV": 0.0, "distance_to_the_conduction_bottom_of_the_other_spin_eV": 1.75, "hole_mass_mₑ": 3.1, "hole_masses_by_direction_mₑ": {"along b": 1.4, "along a": 5.0, "normal to the ab plane": 20}, "hole_density_of_states_mass_mₑ": 2.3, "effective_density_of_valence_states_at_300_K_per_cm3": 9e+19, "valence_top_at": "Γ", "distance_to_the_next_valence_band_of_its_spin_eV": 0.0, "distance_to_the_valence_top_of_the_other_spin_eV": 0.12}, "structure": {"cell": {"a": 8.019, "b": 13.827, "c": 13.586, "beta": 97.51}, "sites": [["N", "8f", 0.1673, 0.1105, 0.4551], ["H", "8f", 0.0764, 0.29, 0.9851], ["H", "8f", 0.0564, 0.1935, 0.8304], ["H", "8f", 0.0739, 0.2304, 0.3751], ["H", "8f", 0.1179, 0.0405, 0.6834], ["H", "8f", 0.2258, 0.0878, 0.3962], ["H", "8f", 0.2404, 0.508, 0.4632], ["Cu", "4e", 0, 0.5386, 0.25], ["C", "8f", -0.0041, 0.2237, 0.5227], ["C", "8f", 0.0089, 0.1692, 0.6093], ["C", "8f", 0.077, 0.1926, 0.4451], ["C", "8f", 0.1037, 0.0846, 0.617], ["C", "8f", 0.1833, 0.0564, 0.5378], ["Br", "8f", 0.1138, 0.428, 0.1423], ["Br", "8f", 0.2301, 0.3508, 0.7741]], "relaxed_in": "r²SCAN+rVV10", "starting_structure": "a measured one from the Crystallography Open Database"}, "ground_state": {"method": "r²SCAN+rVV10", "program": "dft", "energy_above_hull_meV_per_atom": 173, "magnetic_order": "ferromagnetic", "kind_of_order_is_decided_in_this_method": false}, "notes_on_the_results": {"notes": ["Electrons, whose edge lies at a point near k = (0.35, 0, −0.57): 20.1 mₑ at 2° from the normal to the bc plane, 29.0 along b and 140 at 2° from c, with a harmonic mean of 32.9. Their density-of-states mass, that of one band with both spins which would hold as many carriers as all their valleys do, is 10.5 mₑ. At the edge's own wavevector, the next band of its spin lies 0.03 eV higher. Among the states within 0.1 eV of the edge, that vertical distance falls to zero. The other spin's edge lies about 1.75 eV higher.", "HSE06 puts the conduction bottom at zone-boundary point k = (0.5, 0.5, 0), so the electrons' masses may differ from these.", "The gap of these bands, 0.82 eV, is well under HSE06's, 2.20, but HSE06 can overstate the gaps of such compounds, so either may be the nearer.", "The remaining notes are on the crystal's structure and ground state.", "Its volume ends 7% smaller than in the measured structure from which it began. The calculation leaves out thermal and zero-point expansion.", "The magnetic order is undecided, since the lowest states are too close to rank with confidence."], "on_the_method": {"known_error": "We have no test on magnets or on crystals of molecules or on bands as narrow as its electrons' and holes', whose masses depend strongly on the functional, and whose real carriers often hop as small polarons."}}, "run_times": {"this_property": ["r²SCAN+rVV10 single point with band energies, 6 runs (58 atoms, 60 k-points, spin-polarised): from 24 s (bands at 24 k-points) to 7.6 min (bands at 320 k-points) on 16 vCPUs, summing to 14 min.", "BoltzTraP2, band interpolation and Boltzmann transport (58 atoms, 14 bands, 314 irreducible k-points): 6 s on 4 vCPUs (AMD EPYC).", "Together these used 3.7 vCPU-hours."]}}